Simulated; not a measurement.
{"formula": "SrZnAs2O7", "space_group": "P2_1/c", "property": "lattice thermal conductivity", "of": {"temperature_K": 600}, "method": {"name": "the phonons' Boltzmann equation with three-phonon, four-phonon and isotope scattering, and wave-like tunnelling between branches, on forces from r²SCAN", "program": "The DFT code, phono3py 4.13 and FourPhonon 1.3, with our own scripts for the force constants", "known_error": "In our test of r²SCAN near 300 K on 7 crystals with such strongly damped phonons, it was typically a factor of 1.4 from the measured value, and mostly too low."}, "notes": ["The crystal is taken as perfectly ordered, and any mixing of its elements on one kind of site, as in a solid solution, would usually lower the conductivity, and greatly if their masses differ widely.", "The conductivity is a mean over directions, for the perfect lattice as it is at 0 K, whether or not that survives to this temperature.", "The force constants were fitted to the forces in 70 randomly displaced supercells, with Born charges found by perturbation theory with r²SCAN.", "The strongest bonds set the cubic forces' share, which says little of a loosely held atom.", "The carriers' medians are weighted by the heat that each mode carries, and that of the free path needn't be the product of the other two. These medians follow whichever modes still carry the heat, so more scattering can raise them.", "Branches are counted from the lowest at each wavevector.", "The phonons' mesh has 105 wavevectors, and a listed mode's share of the heat is that of all its equivalent wavevectors together. The modes nearest Γ also stand for the longer waves that the mesh misses, so their shares, and those of the lowest frequencies, depend on the mesh.", "Tunnelling between branches is in the conductivity, and is left out of the shares of the heat and of the medians.", "An element's sites are numbered in the order in which the structure lists them.", "Wavevectors q are in the reciprocal axes of the conventional cell.", "The remaining notes are on the crystal's structure and ground state.", "The gap in r²SCAN is typically 20 to 30% too narrow, by our tests."], "caution": "Some of these results are doubtful; see the notes after them.", "values": {"conductivity_W_per_m_K": 1.4, "conductivity_by_axis_W_per_m_K": {"a": 1.5, "b": 1.4, "c": 1.3}, "principal_conductivities_W_per_m_K": [1.1, 1.4, 1.5], "isotopically_pure_conductivity_W_per_m_K": 1.4, "conductivity_in_100_nm_grains_W_per_m_K": 1.2, "conductivity_by_axis_within_one_100_nm_grain_W_per_m_K": {"a": 1.3, "b": 1.3, "c": 1.2}, "frequency_below_which_heat_is_carried_in_100_nm_grains_cm-1": {"50%": 50, "90%": 154}, "percent_of_heat_by_the_lowest_three_branches_in_100_nm_grains": 59, "lattice_thermal_diffusivity_mm2_per_s": 0.49, "isochoric_heat_capacity_MJ_per_m3_K": 2.74, "heat_carriers": {"median_free_path_nm": 12, "median_speed_km_per_s": 2.4, "median_lifetime_ps": 3.7, "percent_of_heat_capacity_that_carries_half_the_heat": 0.44}, "frequency_below_which_heat_is_carried_cm-1": {"50%": 47, "90%": 137}, "percent_of_heat_by_frequency_cm-1": {"0 to 25": 10, "25 to 50": 45, "50 to 75": 24, "75 to 100": 6, "100 to 125": 3, "125 to 150": 2, "150 to 175": 2, "175 to 200": 1, "200 to 225": 0, "225 to 250": 1, "over 250": 5}, "percent_of_heat_by_branch": {"1": 23, "2": 24, "3": 16, "4": 8, "5": 8, "6": 2, "7 to 132": 19}, "modes_that_carry_the_most_heat": [{"branch": 3, "at": "q = (1/7, 0, 0)", "equivalent_wavevectors": 2, "frequency_cm-1": 44, "speed_km_per_s": 4.5, "lifetime_ps": 6.9, "percent_of_heat": 4.3}, {"branch": 3, "at": "q = (0, 1/5, 0)", "equivalent_wavevectors": 2, "frequency_cm-1": 37, "speed_km_per_s": 4.2, "lifetime_ps": 7.7, "percent_of_heat": 3.9}, {"branch": 2, "at": "q = (0, 1/5, 0)", "equivalent_wavevectors": 2, "frequency_cm-1": 26, "speed_km_per_s": 3.2, "lifetime_ps": 12, "percent_of_heat": 3.4}, {"branch": 5, "at": "q = (1/7, 0, −1/3)", "equivalent_wavevectors": 2, "frequency_cm-1": 53, "speed_km_per_s": 4.9, "lifetime_ps": 4.1, "percent_of_heat": 3.2}, {"branch": 4, "at": "q = (0, 1/5, 1/3)", "equivalent_wavevectors": 4, "frequency_cm-1": 52, "speed_km_per_s": 4.1, "lifetime_ps": 3.7, "percent_of_heat": 3.2}, {"branch": 2, "at": "q = (0, 0, 1/3)", "equivalent_wavevectors": 2, "frequency_cm-1": 25, "speed_km_per_s": 3.1, "lifetime_ps": 10, "percent_of_heat": 3.1}, {"branch": 1, "at": "q = (0, 0, 1/3)", "equivalent_wavevectors": 2, "frequency_cm-1": 22, "speed_km_per_s": 2.6, "lifetime_ps": 14, "percent_of_heat": 3.1}, {"branch": 1, "at": "q = (1/7, 1/5, 0)", "equivalent_wavevectors": 4, "frequency_cm-1": 31, "speed_km_per_s": 2.5, "lifetime_ps": 9.2, "percent_of_heat": 2.8}], "heat_capacity_weighted_anharmonic_linewidth_percent_of_frequency": 5.4, "cubic_forces_at_classical_thermal_displacements_percent_of_harmonic": 22, "four_phonon_percent_of_heat_carrying_phonons_scattering": 13, "tunnelling_percent_of_conductivity": 40}, "structure": {"cell": {"a": 5.528, "b": 8.341, "c": 14.142, "beta": 111.89}, "sites": [["Sr", "4e", 0.0098, 0.17, 0.2185], ["Zn", "4e", 0.2719, 0.6437, 0.6099], ["As", "4e", 0.3417, 0.1941, 0.0142], ["As", "4e", 0.4166, 0.0233, 0.6616], ["O", "4e", 0.0979, 0.1725, 0.9009], ["O", "4e", 0.1737, 0.0463, 0.7023], ["O", "4e", 0.279, 0.0984, 0.1076], ["O", "4e", 0.3086, 0.6178, 0.7661], ["O", "4e", 0.3172, 0.1005, 0.5376], ["O", "4e", 0.3516, 0.6551, 0.4757], ["O", "4e", 0.4984, 0.1669, 0.3472]], "relaxed_in": "r²SCAN", "starting_structure": "a calculated one from the Materials Cloud three-dimensional crystals database, as copied in the data set Massive Atomic Diversity"}, "ground_state": {"method": "r²SCAN", "program": "dft", "energy_above_hull_meV_per_atom": 0, "magnetic_order": "none"}, "notes_on_the_results": {"notes": ["The direction of the lowest principal value lies 24° from the normal to a and b.", "The conductivity would be 9% higher without four-phonon scattering, and unchanged in the relaxation-time approximation.", "Our own correction for the longest sound waves, which phono3py's mesh samples poorly, gives 13% of the conductivity.", "The grains' walls are taken to scatter every phonon. The conductivity in grains includes 0.55 W/(m K) of tunnelling, which was calculated again with the walls' scattering added to the modes' widths. The values by axis within one grain include tunnelling.", "Tunnelling isn't calculated again for the mean values without four-phonon scattering and with one isotope of each element, but is held at 0.55 W/(m K).", "By the fitted force constants, the lowest optical mode at Γ is 53 cm⁻¹, moving the atoms mostly along b, with 43% of its kinetic energy on Sr, 27% on As (17% on As2), 19% on O and 11% on Zn; and the lowest mode of the waves that double the cell, at q = (0, 0, 1/2), is 32 cm⁻¹, moving the atoms mostly along b, with 35% of its kinetic energy on As (18% on As2 and 17% on As1), 25% on O, 25% on Sr and 15% on Zn. Under 40 cm⁻¹ the fit can be off by tens of cm⁻¹, and can hide a weak instability. A mode can be low because its atoms are heavy, so these shares needn't show which atom is held most loosely.", "At 600 K its phonons are strongly damped. Heat then also shifts their frequencies, which is left out, and can change the value by a third or more.", "A separate calculation of its harmonic spectrum, by frozen waves, found no imaginary mode at its own wavevectors."]}, "run_times": {"this_property": ["Drawing of randomly displaced supercells: 6 s on 4 vCPUs (AMD EPYC).", "r²SCAN single point, 72 runs: from 29 s (132 atoms, 2 k-points) to 5.2 min (132 atoms, 2×2×2 k-mesh) on 4 vCPUs, summing to 1.9 h.", "r²SCAN single point (220 atoms, 4 k-points): 4 s on one H100 GPU.", "r²SCAN single point (220 atoms, 4 k-points): 55 s on 16 vCPUs (Intel Xeon 6975P-C).", "r²SCAN DFPT permittivity and Born charges with their ground state (44 atoms, 16 k-points, further k-points of its own for the field's response): 4.0 min on 4 vCPUs (Intel Xeon 6975P-C).", "phono3py and FourPhonon, phonon Boltzmann transport with three-phonon scattering and randomly sampled four-phonon processes, after a fit of force constants to given forces (44 atoms, 105 three-phonon q-points): 18 min on 16 vCPUs (Intel Xeon).", "Together these used 13 vCPU-hours and 4 s of an H100."]}}